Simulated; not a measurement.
{"formula": "PbUHfO6", "space_group": "P-31c", "property": "electric field gradients and quadrupole couplings", "method": {"name": "r²SCAN", "program": "dft", "known_error": "In our tests on 74 crystals, 83 quadrupole couplings of various elements lay typically 10% from the measured ones, and within 25% four times in five, though small ones can be far off."}, "notes": ["The gradients are for atoms at rest. Vzz is the tensor's principal value of largest size. A coupling is the size of eQVzz/h, for the isotope's tabulated quadrupole moment Q (Stone, IAEA, INDC(NDS)-0833, 2021). The gradients are calculated with harder PAW data than usual, which can change the gradients at elements other than U by about a tenth.", "Spin–orbit coupling is left out, which can move the gradients at and beside Pb, U and Hf. In our tests it moved some heavy elements' by next to nothing, and Bi's in Bi₂Se₃ by over half.", "The remaining notes are on the crystal's structure and ground state.", "Where empty 5f levels set the gap, that in r²SCAN can be far narrower than a hybrid functional's, and we haven't tested it against measurement.", "With spin–orbit coupling a gap in r²SCAN is usually too narrow, so it needn't be nearer the real one than the gap without."], "values": {"sites": {"Pb": {"Vzz_1e21_V_per_m2": -2.33, "asymmetry": 0.0}, "U": {"Vzz_1e21_V_per_m2": 39.2, "asymmetry": 0.0, "Vzz_axis": "along c"}, "Hf": {"Vzz_1e21_V_per_m2": 8.76, "asymmetry": 0.0, "isotope": "177Hf", "quadrupole_coupling_size_MHz": 714, "highest_NQR_line_MHz": 153}, "O": {"Vzz_1e21_V_per_m2": -1.55, "asymmetry": 0.76, "isotope": "17O", "quadrupole_coupling_size_MHz": 0.959, "highest_NQR_line_MHz": 0.264}}}, "structure": {"cell": {"a": 5.661, "c": 10.284}, "sites": [["Pb", "2b", 0, 0, 0], ["U", "2c", "1/3", "2/3", 0.25], ["Hf", "2d", "2/3", "1/3", 0.25], ["O", "12i", -0.0001, 0.3734, 0.6447]], "relaxed_in": "r²SCAN", "starting_structure": "a calculated one from the Alexandria database"}, "ground_state": {"method": "r²SCAN", "program": "dft", "energy_above_hull_meV_per_atom": 82, "magnetic_order": "none"}, "run_times": {"this_property": ["r²SCAN single point with electric field gradients (18 atoms, 196 k-points, 800 eV cutoff): 94 s on 4 vCPUs (Intel Xeon)."]}}